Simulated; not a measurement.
{"material": "amorphous As₁₇Te₈₃", "family": "infrared chalcogenide glasses", "design": {"base": "Te", "second": "As", "second_percent": 17, "third": null, "third_percent": 0, "fourth": null, "fourth_percent": 0}, "nominal_atomic_percent": {"As": 17.0, "Te": 83.0}, "method": "One cell of this glass. A learned potential (a NEP) made a melt of about 100 atoms at 1400 K. The DFT code then cooled it on r²SCAN+rVV10's own forces, from 1200 to 300 K at 14 K/ps under 0.3 GPa, at Γ, with large-core PAW datasets, a cutoff of 300 eV, a smearing of 0.15 eV, steps of 12 fs and a loose convergence of the electrons. It then relaxed the atoms and the volume at 0 K, with its usual datasets. One cell's values scatter about the glass's. The load was chosen to bring six trial glasses near their measured densities when a learned potential cooled them. So fast a quench leaves more disorder than a real glass has, and the composition may really crystallise or unmix. The DFT code calculated the cells in r²SCAN+rVV10 at Γ, without spin. A cell counts as relaxed if no force is over 0.15 eV/Å. A learned potential proposes how the ions follow a strain or a field, and directions in which it slides are pinned. That can leave one cell's modulus a fifth too high. The moduli are Voigt's averages, an upper bound. Neighbours are counted within 0.4 Å of the sum of their covalent radii but not across four-membered rings, and their means are over the atoms. The mean bond length averages each kind of bond's median. The formation energy is from the elements' crystals, in the same build and at the same cutoff but on their own k-meshes, with no correction. The electrons' responses are plain r²SCAN's. ε∞ and the Born charges are by perturbation theory, on a shifted 2×2×2 mesh. The spectrum is the DFT code's, of independent electrons on a 2×2×2 mesh, with the empty bands raised by HSE06's shift. Tauc's line is fitted where α is 100,000 to 400,000 per cm. The index is at 1550 nm, from that spectrum alone. The index leaves out the defects' absorption, below the Tauc gap or under 0.25 eV in r²SCAN. From that cut up to the foot of the range of Tauc's fit, or to 0.2 eV above the cut if that is higher, ε₂ is capped by a curve of Tauc's form, (1 − cut/E)², which is scaled to meet the spectrum there, so that ε₂ falls to zero with no step. That shape is a choice. The cut, and the share of ε₂ that the cap keeps, are the whole glass's. A nearly gapless cell's index can be a fifth from the others'. In plain r²SCAN this cell's gap is 0.62 eV at Γ, but 0.54 eV on the spectrum's mesh, so a gap at Γ overstates its band gap.", "check_against_measurements": "None of these values has been checked against measurements.", "atoms_in_the_cell": {"As": 16, "Te": 81}, "density_g_per_cm3": 5.373, "youngs_modulus_gpa": null, "mean_coordination": 2.33, "mean_bond_length_angstrom": 2.746, "formation_energy_ev_per_atom": 0.123, "static_dielectric_constant": 27.348, "refractive_index": 4.229, "tauc_gap_ev": 0.837, "bulk_modulus_gpa": null, "shear_modulus_gpa": null, "electronic_dielectric_constant": 15.935, "hse06_gap_between_levels_at_gamma_ev": 0.928, "failures": [], "structure_relaxed_by_dft": {"cubic_cell_side_angstrom": 15.276, "positions_angstrom": {"As": [[6.87, 1.427, 6.126], [4.952, 11.641, 13.287], [13.471, 8.836, 10.48], [8.872, 11.966, 10.727], [2.207, 11.115, 4.548], [3.716, 14.481, 6.655], [7.627, 14.483, 6.854], [12.552, 12.094, 11.73], [11.603, 10.771, 0.932], [11.672, 4.843, 3.883], [8.879, 14.545, 4.726], [11.58, 7.953, 9.146], [8.984, 10.222, 7.159], [3.372, 3.02, 7.912], [9.278, 0.974, 6.466], [10.862, 4.595, 7.428]], "Te": [[3.471, 2.831, 4.466], [10.06, 6.191, 5.498], [13.26, 0.938, 13.72], [6.53, 1.172, 3.447], [12.784, 14.487, 6.375], [13.009, 6.055, 8.015], [11.58, 10.03, 7.541], [11.918, 13.374, 1.064], [3.326, 4.127, 1.626], [8.099, 7.896, 8.158], [1.235, 13.658, 6.968], [7.022, 6.288, 12.968], [13.986, 12.898, 9.672], [1.139, 1.067, 13.009], [13.695, 6.519, 4.085], [6.194, 2.705, 10.931], [3.422, 8.13, 9.082], [14.711, 1.36, 0.808], [9.378, 1.161, 14.499], [0.277, 5.12, 2.486], [5.039, 5.056, 4.868], [2.236, 3.913, 10.167], [8.358, 9.584, 4.641], [0.599, 7.135, 13.157], [14.19, 14.796, 4.043], [2.935, 13.214, 14.101], [5.504, 8.608, 0.126], [4.923, 5.089, 7.687], [12.196, 3.042, 5.74], [15.001, 10.35, 4.395], [3.804, 1.56, 0.644], [15.195, 8.998, 7.196], [10.733, 3.293, 0.484], [10.787, 12.769, 5.418], [10.336, 3.109, 11.219], [1.949, 10.337, 10.667], [4.917, 1.153, 9.071], [9.483, 6.076, 11.654], [11.825, 9.411, 12.526], [9.283, 14.465, 1.068], [0.96, 4.078, 13.288], [14.998, 12.083, 2.025], [1.755, 6.896, 7.194], [1.264, 8.098, 1.48], [6.379, 9.829, 9.847], [0.867, 3.797, 4.914], [3.714, 9.337, 13.306], [0.883, 12.906, 11.57], [10.366, 13.473, 12.296], [3.822, 0.156, 12.561], [0.347, 1.058, 6.891], [1.353, 10.603, 0.254], [13.688, 2.704, 9.916], [14.13, 12.938, 13.645], [2.442, 10.745, 7.174], [7.267, 5.217, 1.987], [6.077, 8.493, 6.16], [14.306, 6.399, 10.927], [2.542, 15.148, 2.393], [3.755, 9.02, 3.887], [11.128, 7.566, 2.145], [12.608, 1.449, 2.669], [8.621, 8.108, 0.984], [3.976, 6.01, 10.855], [3.559, 4.542, 14.059], [6.887, 4.185, 14.663], [4.71, 12.191, 10.683], [7.058, 13.842, 11.04], [8.28, 3.538, 9.272], [11.305, 6.862, 13.555], [8.602, 3.095, 3.071], [7.855, 9.998, 12.19], [5.239, 10.502, 2.087], [4.973, 12.241, 7.128], [12.536, 3.668, 13.623], [14.209, 7.347, 0.117], [0.684, 1.175, 9.717], [4.413, 13.989, 4.108], [11.829, 0.697, 10.609], [11.28, 10.013, 3.515], [9.126, 10.734, 0.064]]}}, "notes_on_the_results": {"why_null": "Values of youngs_modulus_gpa, bulk_modulus_gpa and shear_modulus_gpa that aren't known to be sound are left out."}, "run_times": ["melt and quench on a learned NEP in LAMMPS, and an anneal on PET-MAD-S 1.6, of which only 4 hot melts are used here, 6 runs (97 to 104 atoms): 600 to 1,588 s each on 4 vCPUs (AMD EPYC, Intel Xeon).", "r²SCAN+rVV10 dynamics in the DFT code, for one of a quench's four stages, 16 runs (97 to 104 atoms): 140 to 259 s each on one H100.", "r²SCAN+rVV10 relaxation, 4 runs (97 to 104 atoms): 166 to 643 s each on 8 vCPUs (AMD EPYC, Intel Xeon).", "r²SCAN optical spectrum and HSE06 levels in the DFT code, 4 runs (97 to 104 atoms): 139 to 224 s each on 16 vCPUs (AMD EPYC, Intel Xeon).", "r²SCAN+rVV10 elastic constants in the DFT code, with the ions' moves proposed by the learned potential PET-MAD-S 1.6, 4 runs (97 to 104 atoms): 277 to 792 s each on 16 vCPUs (AMD EPYC, Intel Xeon).", "r²SCAN response to a field in the DFT code, 4 runs (97 to 104 atoms): 27 to 54 s each on one H100.", "r²SCAN+rVV10 force constants in the DFT code, along moves proposed by the learned potential PET-MAD-S 1.6, 4 runs (97 to 104 atoms): 131 to 200 s each on 16 vCPUs (AMD EPYC, Intel Xeon)."]}